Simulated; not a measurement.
{"material": "amorphous SiO₂/largely crystalline HfO₂ with an oxide layer of Ga, at 10.9×10¹⁴ cations/cm²", "family": "thinner and thicker dipole layers between amorphous silica and largely crystalline hafnia", "design": {"dopant": "Ga", "codopant": null, "share": 50, "cations": 12}, "added_cations_1e14_per_cm2": {"Ga": 10.88}, "method": "Learned potentials made this structure. NEP89 quenched the two films, and PET-MAD relaxed them, and then, with every mass set to 25 u, melted the middle of the stack at 5000 K, held it at 3200 K for 4.5 ps, cooled it to 1400 K in 9 ps and then to 100 K, and relaxed it. r²SCAN at 500 eV (PAW, Γ point, dipole correction) then relaxed it for up to 12 steps, towards 0.12 eV/Å. Atoms tagged 0 stayed where the potentials put them, and those tagged 2 moved as one body. The undoped stacks' and crystalline oxides' values were calculated beforehand in the DFT code, with the same PAW files. A threshold shift is the vacuum step of a blank, which is the same stack with a layer of HfO₂, less this stack's. The blank's layer has as many cations as this one. What HSE06 adds to the blank is taken from a blank with eight. No cell was tested for whether bonds still join the silica to the hafnia.", "check_against_measurements": "At this dose the method failed its check. With La, Al and Y, mean shifts from the blank were 0.37 V off, where predicting no shift gives 0.29, though the three came out in the measured order. From the stack with no layer, which wasn't the check's zero, they were 0.20 V off. The measured values were interpolated or scaled from other doses, and the other elements and quantities are unchecked at this one. No measured shift was compared for Ga.", "limits": "There is no silicon channel, gate metal or fixed charge, and the layer was put at the interface by hand. The potentials have no explicit long-range electrostatics. PET-MAD's energies favour large dipoles more than r²SCAN's do, so it probably exaggerates differences between layers. The slab's free faces can set its gap. The melt's height is fixed by an assumed volume for each oxide, which the added thickness mostly repeats.", "note": "This is one small glass. Its step scatters from glass to glass by 0.6 to 1.2 V, depending on the layer, so only the mean of many is a prediction. A state's shares are as the DFT code divides it among the atoms, and another division would give other shares.", "zero_of_the_shifts": "The blank only adds HfO₂ to HfO₂, which should shift nothing, yet its vacuum step lies 0.41 ± 0.05 V from that of the stack with no layer, for an unknown cause. So the zero of these shifts is unsure by about that much, and those from the blank were mostly more negative than the measured ones.", "threshold_shift_of_all_cells_V": {"mean": 0.132, "standard_error": 0.076, "cells": 128, "mean_from_the_stack_with_no_layer": 0.542}, "r2SCAN": {"vacuum_step_hafnia_less_silica_eV": -0.687, "slab_gap_eV": 3.563, "highest_filled_state_shares": {"O": 0.96, "Si": 0.0, "Hf": 0.04, "Ga": 0.0}, "lowest_empty_state_shares": {"O": 0.56, "Si": 0.06, "Hf": 0.04, "Ga": 0.34}, "threshold_shift_V": -0.765, "largest_force_left_eV_per_angstrom": 0.154, "dopants": {"Ga": {"effective_coordination_number": 4.16, "oxygen_bond_angstrom": 1.882, "share_of_its_oxygens_on_Si": 0.41, "share_of_its_oxygens_on_Hf": 0.5}}, "Si_O_Si_bridges": 41, "oxygens_on_one_Si": 13, "O_O_bonds": 0}, "structure_from_the_learned_potentials": {"cell_angstrom": [10.5, 10.5, 29.0], "elements": "O Si O Si O O Si Si O Si O Si O O O O Si O O O O Si Si O O O Si O O O O O Si O O O O Si O O O O Si O O Si Si Si O O O Si O O Si O O O O O O Si Si O O O O O Si Si Si Si O O O O O Hf O Hf O Hf O O O O Hf O O O Hf O O O Hf Hf O O O O O Hf O O O Hf O O O O O Hf Hf Hf Hf Hf Hf O O Hf O O O O Hf Hf O Hf O O Hf O Hf O O O O Hf Hf Hf O O O O O O O O Ga Ga Ga O O O Ga Ga Ga O O Ga O O Ga Ga O O Ga O O O O O Ga Ga", "tags": "110001111000001110101000011001101010100010010100000011001001111111111100121211121111221212211211111221221222122112122122212212122222111122121211111111111111111111111111111111", "positions_angstrom": [[2.58, 9.55, 13.275], [6.692, 4.0, 10.426], [5.775, 4.204, 5.3], [0.482, 7.724, 5.943], [7.397, 4.171, 7.31], [2.832, 3.433, 9.635], [5.38, 10.406, 10.325], [2.316, 10.227, 14.739], [0.894, 4.906, 14.878], [7.151, 4.893, 5.863], [1.87, 5.605, 8.178], [2.647, 4.184, 8.189], [4.549, 8.046, 6.201], [10.038, 4.964, 7.174], [7.098, 2.795, 9.439], [5.347, 4.665, 9.871], [5.048, 6.243, 9.609], [0.224, 9.252, 5.399], [7.926, 7.842, 9.65], [6.677, 8.81, 7.314], [3.45, 2.598, 12.138], [1.114, 0.074, 5.851], [10.056, 5.0, 5.543], [2.691, 8.866, 8.104], [0.391, 0.531, 7.22], [10.166, 5.342, 12.255], [3.038, 2.156, 10.668], [0.072, 7.45, 7.519], [1.223, 1.496, 5.07], [10.27, 5.801, 9.697], [9.574, 0.928, 12.168], [8.544, 4.627, 5.039], [3.093, 8.363, 9.646], [0.797, 4.043, 5.063], [1.504, 1.496, 10.802], [3.434, 2.932, 5.354], [6.662, 10.326, 9.278], [5.918, 7.465, 6.832], [4.088, 4.281, 7.453], [10.306, 6.548, 5.061], [2.298, 6.893, 12.98], [8.363, 1.619, 7.404], [0.286, 5.98, 8.199], [9.918, 3.256, 10.732], [2.669, 10.062, 5.905], [7.498, 6.939, 10.918], [9.507, 0.617, 8.027], [7.537, 9.067, 8.66], [5.611, 6.534, 8.124], [2.092, 7.518, 5.891], [8.942, 9.605, 8.132], [4.738, 3.371, 6.257], [6.591, 3.651, 11.967], [9.764, 1.024, 9.559], [7.131, 2.637, 7.794], [1.788, 3.089, 7.316], [4.633, 3.332, 16.806], [5.706, 2.26, 7.027], [6.842, 6.506, 5.895], [5.903, 6.872, 10.845], [4.308, 1.176, 10.178], [10.385, 1.666, 10.88], [7.187, 3.024, 13.336], [3.546, 6.777, 9.699], [0.82, 2.54, 13.595], [4.461, 9.133, 9.968], [6.17, 10.096, 11.695], [2.016, 8.55, 10.837], [1.765, 8.324, 12.481], [9.681, 4.842, 10.84], [1.808, 2.898, 5.679], [3.081, 8.616, 6.539], [4.152, 0.746, 18.099], [2.055, 9.2, 23.957], [5.553, 5.571, 20.254], [5.555, 9.197, 23.953], [5.511, 8.189, 20.166], [0.13, 6.8, 19.774], [5.417, 2.893, 19.714], [3.806, 2.8, 23.519], [9.253, 2.91, 19.536], [3.66, 1.725, 19.832], [8.699, 8.846, 16.824], [8.94, 8.127, 19.758], [3.808, 4.27, 22.128], [7.307, 4.268, 22.137], [5.668, 4.362, 18.34], [2.064, 6.756, 23.902], [5.603, 0.41, 20.276], [0.305, 4.272, 22.141], [7.305, 2.795, 23.524], [10.155, 5.765, 17.995], [0.172, 0.657, 18.197], [9.055, 6.756, 23.909], [5.465, 9.613, 18.656], [9.396, 9.71, 18.52], [3.25, 1.166, 14.94], [8.242, 9.52, 13.894], [2.036, 6.159, 20.155], [2.059, 3.948, 23.949], [7.309, 1.543, 21.938], [7.339, 9.916, 15.762], [3.814, 6.798, 21.943], [0.298, 1.546, 21.943], [8.767, 1.21, 15.513], [5.558, 5.387, 22.425], [0.303, 9.518, 22.143], [7.308, 6.796, 21.946], [7.49, 5.444, 18.488], [3.804, 9.518, 22.136], [9.053, 3.947, 23.957], [0.48, 1.725, 19.799], [3.945, 6.843, 19.785], [3.807, 8.049, 23.53], [4.983, 7.403, 16.555], [0.305, 8.051, 23.537], [9.055, 5.388, 22.433], [2.098, 0.426, 20.353], [5.557, 1.504, 23.889], [7.306, 8.048, 23.533], [3.804, 1.543, 21.937], [6.593, 7.706, 18.03], [7.308, 9.515, 22.139], [5.557, 6.754, 23.903], [7.851, 6.669, 16.572], [0.304, 2.8, 23.527], [2.81, 9.298, 15.956], [5.556, 0.132, 22.42], [0.307, 6.798, 21.951], [9.053, 9.199, 23.961], [2.054, 0.135, 22.426], [5.553, 3.946, 23.95], [7.27, 6.938, 19.89], [1.745, 6.838, 16.25], [7.351, 0.057, 18.355], [4.285, 5.865, 18.052], [2.054, 1.508, 23.894], [9.054, 0.135, 22.427], [7.334, 1.654, 19.691], [2.058, 5.388, 22.427], [2.101, 2.864, 19.466], [9.052, 1.505, 23.9], [9.325, 6.779, 15.128], [5.446, 9.468, 16.583], [7.244, 2.882, 17.95], [6.472, 3.646, 14.656], [0.762, 0.069, 14.883], [4.222, 6.362, 15.072], [9.226, 7.9, 13.597], [0.158, 5.895, 16.204], [7.68, 2.672, 16.072], [6.738, 7.792, 15.395], [0.655, 8.401, 18.508], [8.762, 3.285, 13.588], [4.928, 4.527, 15.313], [10.349, 4.154, 13.618], [7.724, 0.108, 12.473], [6.944, 1.467, 13.327], [3.351, 4.174, 14.401], [2.491, 5.964, 14.523], [3.683, 8.298, 18.272], [6.164, 5.528, 16.428], [4.567, 1.472, 16.423], [2.694, 2.61, 13.765], [8.104, 7.223, 12.314], [6.32, 1.238, 15.964], [10.059, 1.209, 14.16], [7.972, 5.219, 10.526], [8.828, 4.256, 16.402], [9.065, 5.664, 20.387], [9.033, 0.421, 20.28], [0.191, 8.486, 12.758], [2.013, 8.363, 17.283], [8.927, 4.216, 18.292]]}, "structure_after_r2SCAN": {"cell_angstrom": [10.5, 10.5, 29.0], "elements": "O Si O Si O O Si Si O Si O Si O O O O Si O O O O Si Si O O O Si O O O O O Si O O O O Si O O O O Si O O Si Si Si O O O Si O O Si O O O O O O Si Si O O O O O Si Si Si Si O O O O O Hf O Hf O Hf O O O O Hf O O O Hf O O O Hf Hf O O O O O Hf O O O Hf O O O O O Hf Hf Hf Hf Hf Hf O O Hf O O O O Hf Hf O Hf O O Hf O Hf O O O O Hf Hf Hf O O O O O O O O Ga Ga Ga O O O Ga Ga Ga O O Ga O O Ga Ga O O Ga O O O O O Ga Ga", "tags": "110001111000001110101000011001101010100010010100000011001001111111111100121211121111221212211211111221221222122112122122212212122222111122121211111111111111111111111111111111", "positions_angstrom": [[2.541, 10.036, 13.072], [6.686, 4.03, 10.417], [5.775, 4.204, 5.3], [0.482, 7.724, 5.943], [7.397, 4.171, 7.31], [2.82, 3.517, 9.647], [5.385, 10.554, 10.286], [2.43, 10.64, 14.586], [0.784, 5.386, 14.808], [7.151, 4.893, 5.863], [1.87, 5.605, 8.178], [2.647, 4.184, 8.189], [4.549, 8.046, 6.201], [10.038, 4.964, 7.174], [7.092, 2.83, 9.421], [5.344, 4.731, 9.911], [5.046, 6.309, 9.631], [0.224, 9.252, 5.399], [7.909, 7.834, 9.625], [6.677, 8.81, 7.314], [3.464, 2.747, 12.122], [1.114, 0.074, 5.851], [10.056, 5.0, 5.543], [2.691, 8.866, 8.104], [0.391, 0.531, 7.22], [10.178, 5.488, 12.196], [3.032, 2.254, 10.678], [0.072, 7.45, 7.519], [1.223, 1.496, 5.07], [10.203, 5.908, 9.666], [9.543, 1.26, 12.151], [8.544, 4.627, 5.039], [3.127, 8.476, 9.647], [0.797, 4.043, 5.063], [1.492, 1.626, 10.82], [3.434, 2.932, 5.354], [6.678, 10.347, 9.264], [5.918, 7.465, 6.832], [4.088, 4.281, 7.453], [10.306, 6.548, 5.061], [2.222, 7.341, 12.92], [8.363, 1.619, 7.404], [0.286, 5.98, 8.199], [9.926, 3.388, 10.593], [2.669, 10.062, 5.905], [7.487, 7.018, 10.952], [9.507, 0.617, 8.027], [7.537, 9.067, 8.66], [5.611, 6.534, 8.124], [2.092, 7.518, 5.891], [8.942, 9.605, 8.132], [4.738, 3.371, 6.257], [6.611, 3.485, 11.888], [9.779, 1.065, 9.547], [7.131, 2.637, 7.794], [1.788, 3.089, 7.316], [4.561, 4.055, 16.666], [5.706, 2.26, 7.027], [6.842, 6.506, 5.895], [5.894, 6.946, 10.872], [4.268, 1.278, 10.121], [10.382, 1.816, 10.822], [7.108, 3.262, 13.414], [3.556, 6.884, 9.738], [0.81, 2.869, 13.653], [4.509, 9.23, 9.992], [6.179, 10.537, 11.681], [2.006, 8.829, 10.736], [1.718, 8.747, 12.37], [9.667, 4.945, 10.818], [1.808, 2.898, 5.679], [3.081, 8.616, 6.539], [3.996, 1.55, 17.988], [1.941, 10.122, 23.791], [5.475, 6.449, 20.062], [5.441, 10.12, 23.787], [5.38, 9.071, 20.024], [0.008, 7.673, 19.6], [5.259, 3.786, 19.514], [3.692, 3.723, 23.354], [9.14, 3.767, 19.543], [3.54, 2.627, 19.669], [8.456, 9.632, 16.64], [8.802, 8.991, 19.524], [3.694, 5.192, 21.963], [7.193, 5.191, 21.972], [5.577, 5.217, 18.122], [1.95, 7.679, 23.736], [5.471, 1.3, 20.127], [0.191, 5.195, 21.975], [7.19, 3.718, 23.358], [10.145, 6.478, 17.967], [0.015, 1.539, 18.014], [8.94, 7.678, 23.743], [5.344, 10.475, 18.516], [9.244, 10.578, 18.291], [3.284, 1.6, 14.839], [8.332, 9.966, 13.794], [1.93, 7.065, 19.992], [1.945, 4.871, 23.783], [7.195, 2.466, 21.772], [7.181, 10.736, 15.468], [3.699, 7.721, 21.777], [0.183, 2.469, 21.777], [8.846, 1.722, 15.578], [5.444, 6.31, 22.26], [0.189, 10.441, 21.978], [7.194, 7.719, 21.781], [7.434, 6.373, 18.247], [3.69, 10.44, 21.971], [8.939, 4.87, 23.791], [0.37, 2.578, 19.635], [3.837, 7.697, 19.602], [3.692, 8.972, 23.364], [4.718, 8.272, 16.329], [0.191, 8.974, 23.371], [8.941, 6.311, 22.267], [1.976, 1.309, 20.19], [5.442, 2.427, 23.723], [7.191, 8.971, 23.368], [3.69, 2.466, 21.772], [6.319, 8.554, 17.836], [7.193, 10.438, 21.973], [5.442, 7.676, 23.737], [7.624, 7.606, 16.403], [0.19, 3.723, 23.361], [2.984, 9.54, 15.654], [5.442, 1.054, 22.254], [0.193, 7.721, 21.786], [8.939, 10.122, 23.795], [1.94, 1.058, 22.26], [5.438, 4.869, 23.784], [7.131, 7.827, 19.715], [1.511, 7.396, 16.098], [7.233, 0.882, 18.297], [4.189, 6.711, 17.851], [1.939, 2.431, 23.728], [8.939, 1.058, 22.261], [7.244, 2.492, 19.593], [1.944, 6.311, 22.261], [1.965, 3.74, 19.292], [8.937, 2.428, 23.734], [9.183, 7.357, 15.087], [5.314, 10.432, 16.409], [7.219, 3.762, 17.907], [6.345, 4.2, 14.455], [0.87, 0.357, 14.944], [4.068, 6.933, 14.992], [9.209, 8.336, 13.492], [-0.048, 6.324, 16.133], [7.848, 3.326, 16.136], [6.454, 8.63, 15.194], [0.494, 9.209, 18.242], [8.675, 3.599, 13.634], [4.884, 5.185, 15.136], [10.284, 4.437, 13.661], [7.766, 0.515, 12.388], [6.962, 1.651, 13.612], [3.295, 4.689, 14.221], [2.351, 6.45, 14.486], [3.496, 9.117, 18.114], [6.133, 6.232, 16.191], [4.589, 2.16, 16.344], [2.695, 3.062, 13.714], [8.105, 7.428, 12.312], [6.397, 2.089, 16.014], [10.138, 1.504, 14.273], [7.936, 5.28, 10.597], [9.042, 4.771, 16.411], [8.914, 6.553, 20.22], [8.952, 1.262, 20.119], [0.139, 8.939, 12.6], [1.852, 8.937, 17.057], [8.845, 5.094, 18.32]]}, "run_times": ["melt and quench of 2 cells with the learned potential PET-MAD, 64 runs (174 atoms): 2,351 to 6,699 s each on 4 vCPUs (AMD EPYC, Intel Xeon).", "r²SCAN relaxation, 128 runs (174 atoms): 99 to 1,350 s each on 16 vCPUs (AMD EPYC, Intel Xeon).", "HSE06 single point, 4 runs (174 atoms): 418 to 975 s each on 16 vCPUs (AMD EPYC, Intel Xeon)."]}